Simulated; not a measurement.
{"formula": "CsPu2Br5", "space_group": "Immm", "property": "effective masses", "method": {"name": "r²SCAN+rVV10 without spin–orbit coupling or phonons, as the bare bands' conductivity masses, averaged over each edge's carriers at 300 K", "program": "The DFT code and BoltzTraP2 26.3.1", "known_error": "Our tests don't cover masses that fail their checks, or that are from a gap under 0.1 eV."}, "notes": ["In reality an actinide's 5f bands are much changed by spin–orbit coupling and by correlation, which are left out, so the figures for any edge that is made of them are only a rough guide.", "The remaining notes are on the crystal's structure and ground state.", "A partly filled 5f shell has several states in r²SCAN, and a calculation can end in one that is up to 0.1 eV per atom above the lowest, with another gap and another ranking of the magnetic orders. In our tests, r²SCAN's volumes for metals with moments on plutonium ran from 6% too small to 10% too large. In our tests, r²SCAN put plutonium's dihalides, Pu₂Cl₅ and Pu₂Br₅ 50 to 150 meV per atom below mixtures of the metal and the trihalide. That is doubtful, since a study of the phase diagram of Pu and PuCl₃ found no lower chloride (Los Alamos report LADC-5728).", "The ground state's moments on plutonium are the spins alone, without the orbital moments that spin–orbit coupling brings. The real moments on plutonium, and their order, may be quite different, and in many such metals they vanish.", "r²SCAN puts the filled 5f levels of plutonium too high and the empty ones too low, so the real gap may be much wider than r²SCAN's, as it was by 1.5 to 2 eV in our tests of three dioxides.", "r²SCAN+rVV10 can choose the wrong magnetic order, or give one to a crystal that really has none."], "caution": "Some of these results are doubtful; see the notes after them.", "values": {"electron_mass_mₑ": null, "hole_mass_mₑ": null}, "structure": {"cell": {"a": 4.466, "b": 7.626, "c": 15.776}, "sites": [["Cs", "2a", 0, 0, 0], ["Pu", "4j", 0.5, 0, 0.3106], ["Br", "2d", 0.5, 0, 0.5], ["Br", "8l", 0, 0.263, 0.347]], "relaxed_in": "r²SCAN+rVV10", "starting_structure": "a calculated one from the Alexandria database"}, "ground_state": {"method": "r²SCAN+rVV10", "program": "dft", "energy_above_hull_meV_per_atom": 0, "magnetic_order": "ferromagnetic", "kind_of_order_is_decided_in_this_method": false}, "notes_on_the_results": {"notes": ["Carrier masses, by BoltzTraP2 on the DFT code's bands in r²SCAN+rVV10 without spin–orbit coupling, whose gap is 0.08 eV. They are averaged over the carriers in all of a band edge's valleys at 300 K, with one relaxation time. Below, k is in the reciprocal axes of the conventional cell. The figures in these notes are only a guide, and aren't given as values.", "Electrons, whose edge lies at the zone-boundary point k = (0, 0, 1): 0.32 mₑ along a, 1.10 along b and 1.28 along c, with a harmonic mean of 0.62. Their density-of-states mass, that of one band with both spins which would hold as many carriers as all their valleys do, is 0.50 mₑ. At the edge's own wavevector, the next band of its spin lies 0.29 eV higher. Among the states within 0.1 eV of the edge, that vertical distance falls to about 0.10 eV. The other spin's edge lies about 0.46 eV higher.", "Holes, whose edge lies at Γ: 5.30 mₑ along a, 13.4 along c and 44.1 along b, with a harmonic mean of 10.5. Their density-of-states mass, that of one band with both spins which would hold as many carriers as all their valleys do, is 7.50 mₑ. At the edge's own wavevector, the next band of its spin lies 0.11 eV lower. Among the states within 0.1 eV of the edge, that vertical distance falls to zero. The other spin's edge lies about 4.04 eV lower.", "With a gap under 0.1 eV the masses are unsure, since a slight error in the levels could close it, or change a light mass greatly.", "The remaining notes are on the crystal's structure and ground state.", "The magnetic order is undecided, since the lowest states are too close to rank with confidence.", "The gap depends on the order: in r²SCAN+rVV10 and on the same k-points, another state, with opposed spins and no net moment, has a gap of 0.22 eV."]}, "run_times": {"this_property": ["r²SCAN+rVV10 single point with band energies, 6 runs (8 atoms, 400 k-points, spin-polarised): from 32 s (bands at 218 k-points) to 72 s (bands at 209 k-points) on 16 vCPUs, summing to 4.5 min.", "BoltzTraP2, band interpolation and Boltzmann transport (8 atoms, 11 bands, 634 irreducible k-points): 22 s on 4 vCPUs (Intel Xeon).", "Together these used 74 vCPU-minutes."]}}